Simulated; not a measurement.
{"formula": "W3MoTe2Se4S2", "space_group": "P3m1", "property": "band gap", "method": {"name": "HSE06, without phonons or spin–orbit coupling, but for the values that name the coupling", "program": "dft", "known_error": "In our tests on 27 semiconductors to which it gave under 1 eV, HSE06 missed the measured gap by 0.2 eV on average."}, "notes": ["The change that spin–orbit coupling makes to the gap is from HSE06 made self-consistent with it.", "In our tests on 16 gaps under 4 eV, HSE06 with the coupling was 0.2 eV narrower than measured on average, and it can be 1 eV narrower in an ionic crystal."], "caution": "Some of these results are doubtful; see the notes after them.", "structure": {"cell": {"a": 3.32, "c": 26.539}, "sites": [["W", "1a", 0, 0, 0], ["W", "1a", 0, 0, 0.4995], ["W", "1b", "1/3", "2/3", 0.7611], ["Mo", "1b", "1/3", "2/3", 0.2387], ["Te", "1b", "1/3", "2/3", 0.4282], ["Te", "1b", "1/3", "2/3", 0.5707], ["Se", "1a", 0, 0, 0.1764], ["Se", "1a", 0, 0, 0.3009], ["Se", "1a", 0, 0, 0.6986], ["Se", "1a", 0, 0, 0.8236], ["S", "1b", "1/3", "2/3", 0.0571], ["S", "1b", "1/3", "2/3", 0.9429]], "relaxed_in": "r²SCAN+rVV10", "starting_structure": "a calculated one from the Alexandria database"}, "values": {"band_gap_eV": 0.2, "gap_type": "indirect", "valence_top_at": "M", "conduction_bottom_at": "K", "least_direct_gap_eV": 0.32, "least_direct_gap_at": "K", "band_gap_with_spin_orbit_eV": 0.0}, "ground_state": {"method": "r²SCAN+rVV10", "program": "dft", "energy_above_hull_meV_per_atom": 66, "band_gap_eV": 0.07, "band_gap_with_spin_orbit_eV": 0.0, "magnetic_order": "none"}, "notes_on_the_results": {"notes": ["With the coupling, any gap is under 0.05 eV.", "The remaining notes are on the crystal's structure and ground state.", "The crystal's relaxation moved far from the starting structure.", "Spin–orbit coupling takes the ground state's density of states at the Fermi level from 0.00 to 0.03 per eV per atom."]}, "run_times": {"this_property": ["HSE06 single point with band energies, 2 runs (12 atoms, 64 k-points, bands at 4 k-points): 58 to 66 s each on 16 vCPUs (AMD EPYC).", "HSE06 single point (12 atoms, 64 k-points): 27 s on 16 vCPUs (AMD EPYC).", "HSE06+SOC single point with band energies (12 atoms, 64 k-points, bands at 1 k-point): 2.8 min on 32 vCPUs (AMD EPYC).", "Together these used 2.2 vCPU-hours."]}}